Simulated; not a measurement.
{"property": "capture of carriers at a defect's level", "host": "β-Si₃N₄", "formula": "Si3N4", "space_group": "P6_3/m", "defect": "Si on a site of N next to Si on a site of N", "symbol": "Si_N–Si_N", "level": "(+1/0)", "lies_on": "site 1 of N's 2 kinds (3 Si at a mean 1.73 Å in the crystal) and site 1 of N's 2 kinds (3 Si at a mean 1.73 Å in the crystal)", "series": ["Capture at the levels of Si_N–Si_N in β-Si₃N₄", "Capture at the (+1/0) level of Si_N in β-Si₃N₄, alone and with a neighbouring defect"], "method": "Every value is calculated by DFT, and not measured, in our plane-wave PAW DFT code. Each is under its method's name: the screened hybrid HSE06; DD-r²SCAN, which is r²SCAN with a share of 1/ε∞ = 0.248 of unscreened exact exchange; the middle-range hybrid HISS; or plain r²SCAN, whose gap is too narrow. The cell has 168 sites, on r²SCAN's lattice, with one mean-value k-point and smooth cutoffs centred on 480 eV (HSE06 and HISS) and 510 eV (DD-r²SCAN and r²SCAN). Each charge's start came from a search of many sites, shapes and spins in r²SCAN and HSE06, on an earlier build. HSE06 relaxed those starts. To find two states that a downhill path joins, one charge's structure is then given the other charge and relaxed. Each method relaxed both states at those spins, and followed each along the line through the minima, with closed shells kept unpolarised. Lower electronic states were searched for at both minima's structures, and not at the other points. The points take a looser SCF tolerance than the default, which moved a test's energy by under 0.2 meV. Where the carrier leaves its orbital on the defect, the difference of the two curves is extended as a straight line. Levels have Kumagai and Oba's correction (Phys. Rev. B 89, 195205), and count from that method's own band edges. The ions beyond the cell are added, as a second vibration that a point charge displaces, to the relaxation energies, Huang–Rhys factors, light, barriers and cross-sections. Cross-sections follow Alkauskas, Yan and Van de Walle (Phys. Rev. B 90, 075202), on each method's anharmonic curves. All take HSE06's electron–phonon coupling with the bands within 26 meV of the edge, uncorrected for the cell's charge, and a point charge's Sommerfeld factor at HSE06's harmonic mean mass. That analysis is by our own code. There is no spin–orbit coupling, dispersion term, vibrational entropy or narrowing of the gap by vibrations.", "lab_check": {"result": "This kind missed most of the marks that were set before it was compared with measurements. Only its levels passed. The figures are HSE06's, mostly for Si, Ge and GaN, and no gate oxide or silicon nitride was checked.", "levels": "Passed in HSE06 and DD-r²SCAN, and missed in the other two. 55 of 57 were found, and missed by 0.13 eV on average (10% of the gap), and by up to 0.67. DD-r²SCAN's missed by 0.13, HISS's by 0.18 and r²SCAN's by 0.28. Differences within a host missed by 0.14 eV, which is 90% of their mean size, though those over 0.2 eV had the right sign in 93% of pairs. The only three in oxides (Ga₂O₃ and ZnO) were all about 0.4 eV too shallow (34 to 71% of their depth). HSE06's gaps of GaN and AlN are 8% too narrow, and the other hybrids' 5 to 16% too wide. Oxides' gaps may be further off.", "relaxation_energies": "Missed. 20 were too large by 0.17 eV on average (53% of the measured mean), as an offset and not a factor, and the other hybrids' were larger still. In GaN about 0.07 eV of that comes from how the measured ones are defined. Changes within a host were good to 28%, and those over 0.1 eV had the right sign in 96% of pairs. Ten phonon energies were 37% too low, largely as they leave out the ions beyond the cell.", "light": "Missed. All 16 energies were too low, by 0.45 eV on average (17%; DD-r²SCAN's missed by 12% and HISS's by 11%) and by up to 1.3 in ZnO, though changes over 0.2 eV within a host all had the right sign. Ten widths in GaN were within 11% on average, but their order was unreliable.", "cross_sections": "Missed badly. 30 of 44 got a value. The 16 that release under three times their relaxation energy were off by a median factor of 10, and by up to 10⁵. The other 14 were off by a median factor of about 6,000, and by up to 10¹⁰ or more, nearly all too low, as were all 7 at attractive centres.", "barriers": "Missed. The cross-sections' own had a value for only 11, which missed by 0.02 eV on average, or as much as their size. Of the 16 classical barriers on the curves, 8 were under 0.1 eV, and the rest were 0.12 to 2.3 eV. So a high barrier or a small cross-section here doesn't show that the real capture is slow."}, "known_error": "A random sample, of 69 levels of 25 defects, was repeated in HSE06 in a cell about twice as large, at one k-point. In gaps over 2 eV the levels moved by 0.3% of the gap on average, the relaxation energies by 1.5% of their mean and the barriers by 5% of theirs. In narrower gaps those were 1.3%, 7% and 27%, the last mostly in a few cases. Cross-sections typically moved under twofold, but at worst by over 10⁵ (in Ge). By the later, fuller set of those repeats, about one in nine distances between the minima, and one in seven Huang–Rhys factors, moved by 10% or more. Searching 26 crossings in all coordinates changed their barriers by about 20% of their mean, and lowered 5 by over 0.1 eV. In a small cell, VASP's HSE06 repeated 172 sums of the two relaxation energies to 0.3% of their mean in the wider gaps, and to 0.5% in the narrower. In one more it ended in another electronic state, and was 55% higher. A barrier that rests on an extended curve is rough. Searching 61 defects again, with three times the random moves, found a lower state at 7 of their 183 stable charges (4%).", "definitions": "Q is the mass-weighted distance along the straight line from the higher charge's minimum (x = 0) to the lower's (x = 1). A charge's relaxation energy is its energy at the other's structure above its own minimum. Its phonon energy is from the cell's curvature along Q about that minimum, and its Huang–Rhys factor counts the phonons in its relaxation. A barrier on the curves is the least classical energy at which the two states meet, with the carrier at its band's edge. Tunnelling or a crossing off the line can make a real activation energy far lower, and a repulsive centre's field adds to it. Marcus's is (released − λ)²/4λ, for the mean relaxation energy λ, where the two are within twofold. A capture is inverted if it releases more than the final charge's relaxation energy. Light's energies are vertical ones, between the level and that band's edge. They're given where they lie in the gap and both charges keep the carrier on the defect, and don't show that it glows. A width is at half height, for a Gaussian. It takes one vibration along the line for all those in the cell, and so is narrower than they would give wherever soft and stiff ones both take part. A cross-section is for direct capture by many phonons alone, into one final structure, and is the coefficient over √(3kT/m), with the density-of-states mass. It leaves out capture through excited or hydrogen-like states, other vibrations, Auger capture and light, so a real one can be far larger. The carrier is taken to be in its band, though many oxides trap holes by themselves. A host's atom between the sites, with an empty site beside it, has sometimes just swung aside by about 1 Å, with its bonds whole. A small v is a vacancy.", "notes_with_values_in_HSE06_unless_they_name_another_method": ["Some of these results are doubtful; see the notes after them."], "band_gap_eV": {"HSE06": 5.77, "DD-r²SCAN": 6.95, "HISS": 6.62, "r²SCAN": 4.99}, "level_above_valence_band_eV": {"HSE06": 0.85, "DD-r²SCAN": 1.39, "HISS": 1.29, "r²SCAN": 0.34}, "distance_between_the_minima_u½Å": {"HSE06": 1.05, "DD-r²SCAN": 1.06, "HISS": 1.08, "r²SCAN": 0.94}, "longest_move_of_an_atom_Å": {"HSE06": 0.11, "DD-r²SCAN": 0.11, "HISS": 0.11, "r²SCAN": 0.09}, "part_of_each_relaxation_energy_from_ions_beyond_the_cell_eV": 0.21, "states": [{"charge": 1, "net_spin_μB": 1, "structure_in_HSE06": "One Si lies on a 3-fold site of N, with 4 Si at 2.20 to 2.43 Å. One Si lies on a 3-fold site of N, with 4 Si at 2.20 to 2.43 Å. Those two atoms are 2.43 Å apart.", "relaxation_energy_eV": {"HSE06": 0.57, "DD-r²SCAN": 0.61, "HISS": 0.64, "r²SCAN": 0.48}, "phonon_energy_meV": {"HSE06": 52, "DD-r²SCAN": 54, "HISS": 54, "r²SCAN": 52}, "Huang_Rhys_factor": {"HSE06": 8.6, "DD-r²SCAN": 9.1, "HISS": 9.6, "r²SCAN": 6.9}}, {"charge": 0, "net_spin_μB": 0, "structure_in_HSE06": "One Si lies 0.32 Å from a 3-fold site of N, with 4 Si at 2.17 to 2.25 Å. One Si lies 0.33 Å from a 3-fold site of N, with 4 Si at 2.17 to 2.25 Å. Those two atoms are 2.25 Å apart.", "relaxation_energy_eV": {"HSE06": 0.65, "DD-r²SCAN": 0.69, "HISS": 0.72, "r²SCAN": 0.58}, "phonon_energy_meV": {"HSE06": 60, "DD-r²SCAN": 63, "HISS": 63, "r²SCAN": 61}, "Huang_Rhys_factor": {"HSE06": 8.9, "DD-r²SCAN": 9.4, "HISS": 9.7, "r²SCAN": 7.6}}], "electron_capture": {"reaction": "Si_N–Si_N(+1) + e⁻ → Si_N–Si_N(0)", "centre": "attractive", "energy_released_eV": {"HSE06": 4.92, "DD-r²SCAN": 5.56, "HISS": 5.34, "r²SCAN": 4.65}, "barrier_on_the_curves_eV": {"HSE06": "over 2.5", "DD-r²SCAN": "over 2.5", "HISS": "over 2.5", "r²SCAN": "over 2.5"}, "Marcus's_barrier_eV": {"HSE06": "over 2.5", "DD-r²SCAN": "over 2.5", "HISS": "over 2.5", "r²SCAN": "over 2.5"}, "emitted_light_eV": {"HSE06": 4.27, "DD-r²SCAN": 4.87, "HISS": 4.62, "r²SCAN": 4.08}, "its_width_at_0_K_eV": {"HSE06": 0.55, "DD-r²SCAN": 0.57, "HISS": 0.57, "r²SCAN": 0.53}, "absorbed_light_that_frees_the_carrier_eV": {"HSE06": 5.48, "DD-r²SCAN": 6.18, "HISS": 5.98}, "doubts_on_the_cross_section": "In HSE06 the capture releases over three times its relaxation energy, where one vibration gives far too little, and other routes usually take over. An attractive centre often captures much faster through its hydrogen-like states.", "direct_multiphonon_cross_section_at_300_K_cm²": {"HSE06": "under 1e-24", "DD-r²SCAN": "under 1e-24", "HISS": "under 1e-24", "r²SCAN": "under 1e-24"}, "in_HSE06": {"coupling_eV_per_u½Å": 0.018, "coupling_taken_at": "Si_N–Si_N(0)", "Sommerfeld_factor_at_300_K": 14.0}}, "hole_capture": {"reaction": "Si_N–Si_N(0) + h⁺ → Si_N–Si_N(+1)", "centre": "neutral", "energy_released_eV": {"HSE06": 0.85, "DD-r²SCAN": 1.39, "HISS": 1.29, "r²SCAN": 0.34}, "barrier_on_the_curves_eV": {"HSE06": 0.04, "r²SCAN": 0.01}, "Marcus's_barrier_eV": {"HSE06": 0.02, "DD-r²SCAN": 0.21, "HISS": 0.14, "r²SCAN": 0.02}, "emitted_light_eV": {"HSE06": 0.28, "DD-r²SCAN": 0.77, "HISS": 0.65}, "its_width_at_0_K_eV": {"DD-r²SCAN": 0.51}, "absorbed_light_that_frees_the_carrier_eV": {"HSE06": 1.5, "DD-r²SCAN": 2.08, "HISS": 2.01, "r²SCAN": 0.91}, "direct_multiphonon_cross_section_at_300_K_cm²": {"HSE06": 3.9e-15, "DD-r²SCAN": 1.3e-16, "HISS": 4.4e-16, "r²SCAN": 4.8e-15}, "its_range_among_the_hybrids_in_decades": 1.5, "in_HSE06": {"coupling_eV_per_u½Å": 0.05, "coupling_taken_at": "Si_N–Si_N(+1)", "Sommerfeld_factor_at_300_K": 1.0, "coefficient_at_300_K_cm³_per_s": 4.5e-08, "cross_section_cm²": {"150 K": 5.2e-15, "450 K": 3.4e-15}, "its_activation_energy_near_300_K_eV": -0.01}}, "agreement_between_methods": {"the_level_lies": {"in the gap's lower half": "HSE06, DD-r²SCAN, HISS and r²SCAN"}, "the_lower_barrier_on_the_curves_is": {"the hole's": "HSE06, DD-r²SCAN, HISS and r²SCAN"}, "the_electron's_capture_is": {"inverted": "HSE06, DD-r²SCAN, HISS and r²SCAN"}, "the_hole's_capture_is": {"inverted": "HSE06, DD-r²SCAN and HISS", "not inverted": "r²SCAN"}, "range_of_λ_among_the_hybrids_as_percent_of_its_mean": 11}, "atoms_in_HSE06": {"orbital_that_takes_the_carrier": "By Löwdin's projections at x = 0.5 and one k-point, which can make like atoms differ, it has 31% on Si2 (mostly p), 30% on Si1 (mostly p) and 5% on N1 (mostly p), and 3% on the half of the atoms that is furthest from the defect.", "bonds_and_near_distances_that_change_most_Å_from_+1_to_0": ["Si1–Si2 2.426 → 2.251", "Si8–Si2 2.200 → 2.173", "Si7–Si2 2.200 → 2.173", "Si5–Si1 2.200 → 2.173", "Si4–Si1 2.199 → 2.172", "Si6–Si2 2.200 → 2.173"], "columns": "atom | place at x = 0, in Å from the defect's middle | move to x = 1, in Å | moments at x = 0 and 1, in μB", "nearest_atoms": ["Si1 | 0.00 0.00 1.21 | 0.00 0.00 -0.11 | 0.27 0.00", "Si2 | 0.00 0.00 -1.21 | 0.00 0.00 0.06 | 0.28 0.00", "Si3 | -1.78 1.27 1.40 | 0.04 -0.02 0.00 | 0.03 0.00", "Si4 | -0.21 -2.18 1.40 | 0.00 0.04 0.00 | 0.03 0.00", "Si5 | 1.99 0.91 1.40 | -0.03 -0.02 0.00 | 0.03 0.00", "Si6 | 1.99 0.91 -1.46 | -0.03 -0.02 -0.01 | 0.02 0.00", "Si7 | -0.21 -2.18 -1.46 | 0.00 0.04 -0.01 | 0.03 0.00", "Si8 | -1.78 1.27 -1.46 | 0.03 -0.01 -0.01 | 0.03 0.00", "N1 | 0.00 0.00 4.07 | 0.00 0.00 0.09 | 0.06 0.00", "N2 | 0.00 0.00 -4.16 | 0.00 0.00 -0.08 | 0.05 0.00"]}, "curves_in_HSE06": {"columns": "x | Q in u½Å | the cell's energy in eV above its own minimum, of Si_N–Si_N(+1) | of Si_N–Si_N(0). Brackets mark a point that the curve leaves out, as one charge's electrons are changing their state there or before it, and a dash one that wasn't obtained.", "points": ["-2.82 | -2.96 | 2.596 | 5.639", "-2.06 | -2.15 | 1.395 | 3.716", "-1.33 | -1.39 | 0.593 | 2.232", "-0.63 | -0.66 | 0.136 | 1.131", "0.00 | 0.00 | 0.000 | 0.441", "0.25 | 0.26 | 0.022 | 0.252", "0.50 | 0.52 | 0.089 | 0.114", "0.75 | 0.79 | 0.202 | 0.029", "1.00 | 1.05 | 0.362 | 0.000", "1.55 | 1.63 | 0.891 | 0.151", "2.09 | 2.19 | (1.541) | 0.620", "2.61 | 2.74 | – | 1.425", "3.12 | 3.27 | – | 2.633"]}, "host_crystal": {"primitive_cell_Å": ["0.0000 0.0000 -2.9061", "3.8027 -6.5865 0.0000", "-7.6055 0.0000 0.0000"], "supercell_matrix": [[0, 2, 1], [0, 1, -1], [-4, -1, 0]], "nearest_image_Å": 13.2, "means_over_directions_in_r²SCAN": {"optical_permittivity": 4.02, "static_permittivity": 7.75, "mean_longitudinal_optical_phonon_meV": 130}, "masses_of_one_band_and_valley_in_HSE06": {"electron": {"density_of_states": 0.71, "harmonic_mean": 0.47}, "hole": {"density_of_states": 1.0, "harmonic_mean": 0.96}}}, "notes_on_the_results": {"notes_with_values_in_HSE06_unless_they_name_another_method": ["Si_N–Si_N(+1) is never the lowest charge (a negative U), by at least 0.35 eV: +2 and 0 are equal at 1.20 eV from the valence band's edge."]}, "run_times": ["HSE06 relaxation and search for lower electronic states in our DFT code, 3 runs (168 atoms): 16 to 19 s each on one H100.", "HSE06 in our DFT code: both charges' relaxations, the points of both curves, and the searches for lower electronic states (168 atoms): 154 s on one H100.", "HSE06 relaxation of the perfect supercell, and band edges in the primitive cell, in our DFT code (168 atoms): 27 s on one H200.", "HSE06 electron–phonon couplings with the band edges in our DFT code (168 atoms): 104 s on one H100.", "DD-r²SCAN in our DFT code: both charges' relaxations, the points of both curves, and the searches for lower electronic states (168 atoms): 148 s on one H100.", "DD-r²SCAN relaxation of the perfect supercell, and band edges in the primitive cell, in our DFT code (168 atoms): 17 s on one H200.", "HISS in our DFT code: both charges' relaxations, the points of both curves, and the searches for lower electronic states (168 atoms): 167 s on one H100.", "HISS relaxation of the perfect supercell, and band edges in the primitive cell, in our DFT code (168 atoms): 37 s on one H200.", "r²SCAN in our DFT code: both charges' relaxations, the points of both curves, and the searches for lower electronic states (168 atoms): 491 s on 32 vCPUs (Intel Xeon 6975P-C).", "r²SCAN relaxation of the perfect supercell, and band edges in the primitive cell, in our DFT code (168 atoms): 12 s on 32 vCPUs (AMD EPYC)."]}